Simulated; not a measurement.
{"formula": "SrAl2", "space_group": "Fd-3m", "property": "surface energy and work function", "of": {"face": "(1 1 0)", "termination": "half a plane of Al, with SrAl at 1.46 Å beneath it as cut"}, "method": {"name": "r²SCAN on a slab", "program": "dft", "known_error": "In our r²SCAN tests, work functions were 0.2 eV too low on average and up to 0.7 (37 faces of 16 crystals), and five elements' mean surface energies within 21% of measurement; compounds' are untested."}, "notes": ["The surface stress is rough: in our test on one face of a metal, it went from 0.8 to 1.9 N/m with the mesh and the thickness.", "The cut leaves half of one plane on each side, and a face that ends in a whole plane can have very different values.", "The cut breaks 29.0 Sr–Al (3.43 Å), 12.4 Al–Al (2.92 Å) and 4.1 Sr–Sr (3.58 Å) bonds per nm², for the two new faces together.", "The slab is bare and stoichiometric. A learned potential (PET-OMat) chose its cut and starting positions, from which r²SCAN relaxed it. A reconstruction may have been missed, and no other thickness was tried.", "The remaining notes are on the crystal's structure and ground state.", "A real form can lie above another if it is made at high pressure or temperature. DFT can also misrank two forms, as r²SCAN puts rutile above anatase, and hcp Co above bcc."], "caution": "The crystal's structure or ground state is in some doubt; see the notes after the results.", "values": {"surface_energy_J_per_m2": 0.88, "work_function_eV": 3.47, "tensile_surface_stress_averaged_over_directions_N_per_m": 0.4, "outer_atoms_move_out_from_slab_middle_A": {"Al": -0.32}}, "structure": {"origin_choice": 2, "cell": {"a": 8.262}, "sites": [["Sr", "8a", 0.125, 0.125, 0.125], ["Al", "16d", 0.5, 0.5, 0.5]], "relaxed_in": "r²SCAN", "starting_structure": "a calculated one from the Materials Project", "slab": {"atoms": 30, "thickness_A": 14.6, "surface_cell": {"a": 5.84, "b": 8.26, "gamma": 90.0}}}, "ground_state": {"method": "r²SCAN", "program": "dft", "energy_above_hull_meV_per_atom": 16, "magnetic_order": "none"}, "notes_on_the_results": {"notes": ["Another cut of this face gives 0.96 J/m², as the mean of its two sides.", "The remaining notes are on the crystal's structure and ground state.", "The crystal lies 16 meV per atom above another structure of this formula, one from the Materials Project in space group Imma."]}, "run_times": {"this_property": ["The learned potential PET-OMat, first guess at the structure, which DFT may not use (6 atoms): 11 s on 4 vCPUs (AMD EPYC).", "The learned potential PET-OMat, screening and relaxations of candidate slabs, 4 runs (at most 112 atoms): from 38 s (1 face) to 3.0 min (7 faces) on 16 vCPUs (AMD EPYC), summing to 5.5 min.", "r²SCAN relaxation in a fixed cell, 7 runs (cell with vacuum): from 13 s (18 atoms, 49 k-points, 4 steps) to 63 s (48 atoms, 28 k-points, 5 steps) on 16 vCPUs (AMD EPYC), summing to 4.1 min.", "r²SCAN single point, 10 runs: from 12 s (18 atoms, 100 k-points, cell with vacuum) to 54 s (48 atoms, 50 k-points, cell with vacuum) on 16 vCPUs (AMD EPYC), summing to 5.1 min.", "r²SCAN single point, 3 runs (6 atoms): from 27 s (1,400 k-points) to 47 s (1,610 k-points) on 4 vCPUs (AMD EPYC), summing to 1.7 min.", "Together these used 4.0 vCPU-hours.", "These runs were for 7 cuts of its faces together."]}}